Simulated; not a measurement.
{"formula": "Rb3LiCd2F9", "space_group": "P-3m1", "property": "plasma frequency and Fermi velocity", "method": {"name": "r²SCAN", "program": "The DFT code and BoltzTraP2 26.3.1", "known_error": "In our tests on 28 metals, its plasma frequencies missed the measured ones by 13% in the median and were mostly too high, most of all in the magnets Fe and FeSn, at 1.7 and 2.6 times the measured."}, "notes": ["BoltzTraP2 interpolated the bands from 238 irreducible k-points. The sums over the Fermi surface are at 300 K, without spin–orbit coupling. The plasma frequency is Drude's, unscreened. All electrons are taken to have one mean free path λ, which isn't calculated. Correlations that make electrons heavier are left out.", "These are the figures of the magnetic order that is given, and can change much with that order.", "The remaining notes are on the crystal's structure and ground state.", "Without a U, r²SCAN can turn an insulating oxide or halide with moments into a metal.", "r²SCAN can give a metal moments that are too large, or that the real one lacks, and can choose the wrong order."], "caution": "The crystal's structure or ground state is in some doubt; see the notes after the results.", "values": {"plasma_frequency_eV": 0.92, "rms_fermi_velocity_1e5_m_per_s": 1.68, "resistivity_times_mean_free_path_1e-16_ohm_m2": 103, "lowest_plasma_frequency_eV": 0.57, "highest_plasma_frequency_eV": 1.05, "resistivity_times_mean_free_path_along_best_axis_1e-16_ohm_m2": 79.9, "resistivity_times_mean_free_path_along_worst_axis_1e-16_ohm_m2": 239, "spin_polarisation_of_current_percent": -100}, "structure": {"cell": {"a": 6.02, "c": 7.421}, "sites": [["Rb", "1a", 0, 0, 0], ["Rb", "2d", "1/3", "2/3", 0.3456], ["Li", "1b", 0, 0, 0.5], ["Cd", "2d", "1/3", "2/3", 0.8212], ["F", "3e", 0.5, 0, 0], ["F", "6i", 0.1612, 0.8388, 0.6638]], "relaxed_in": "r²SCAN", "starting_structure": "a calculated one from the Alexandria database"}, "ground_state": {"method": "r²SCAN", "program": "dft", "energy_above_hull_meV_per_atom": 9, "magnetic_order": "ferromagnetic", "kind_of_order_is_decided_in_this_method": false}, "notes_on_the_results": {"notes": ["The plasma frequency is 1.05 eV in the ab plane and 0.57 along c, with a root mean square of 0.92.", "The resistivity times λ is 79.9 × 10⁻¹⁶ Ω m² in the ab plane and 239 along c, with a harmonic mean of 103.", "The mean plasma frequency is 0.01 eV for the majority spin and 0.92 eV for the minority spin, which add in squares. In these sums the two spins have 0.00 and 0.18 states per eV and atom. With one relaxation time, the current's spin polarisation is 100%, in favour of the minority spin.", "The remaining notes are on the crystal's structure and ground state.", "The magnetic order is undecided, since a rougher run with opposed spins, which are slight within the atomic spheres, ended near or below parallel spins and wasn't followed up.", "The ground state's Fermi level lies about 0.2 eV below a gap of about 5.2 eV, with 1 hole between them for every 15 atoms."]}, "run_times": {"this_property": ["r²SCAN single point with band energies, 5 runs (15 atoms, 448 k-points, spin-polarised): from 16 s to 49 s (both of those: bands at 320 k-points) on 16 vCPUs, summing to 2.5 min.", "BoltzTraP2, band interpolation and Boltzmann transport, 3 runs (15 atoms, 6 bands): from 2 s (55 irreducible k-points) to 3 s (238 irreducible k-points) on 4 vCPUs (AMD EPYC), summing to 8 s.", "Together these used 41 vCPU-minutes."]}}